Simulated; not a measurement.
{"material": "amorphous Ga₀.₇Ta₀.₃O₁.₅₄N₀.₁₇ on SiGe", "family": "amorphous insulators on silicon, germanium and other cubic channels", "design": {"channel": "SiGe", "host": "Ga", "guest": "Ta", "share": 0.3, "nitrogen": 0.1}, "what": "one cell of amorphous Ga₀.₇Ta₀.₃O₁.₅₄N₀.₁₇", "formula": "Ga30Ta13N7O67", "method": "Quenched from the melt with the learned potential PET-MAD, which also gave the vibrations, and relaxed with its cell in r²SCAN (our DFT code). The gap with vibrations is from one snapshot, so its difference from the gap at rest is noisy. A gap is at Γ. It passes over one filled level for every 20 anions, and up to as many empty ones that are spread over fewer than ten atoms. The optical permittivity is from r²SCAN in VASP.", "check_against_measurements": {"summary": "This method failed its check, against internal photoemission from one group on 12 channels and photoemission from seven groups on silicon. Between channels, a change in the insulator's conduction edge over the channel's valence edge was 0.68 eV off (root mean square), where 0.5 was allowed and predicting no change gives 0.70. A change of insulator was 0.69 eV off for electrons, against 0.64, and 0.87 for holes, against 0.92. Without silica, both were about twice as far off as predicting no change. Against internal photoemission, the conduction edges of insulators other than silica lay 0.5 eV too low on silicon, on average, and 0.5 eV too high on germanium. Barriers for holes were 0.7 eV too high on average, and Al₂O₃'s and HfO₂'s on silicon 0.9 to 2.3 eV too high. Nine of the alloy channels weren't compared, SiGe among them. The channel's gap, which the barrier for electrons subtracts, is unchecked, as are the density, the permittivity and the bonds.", "properties": {}}, "caveats": ["By our own rule, a cell is partly crystallised if its cations' strongest Bragg peak is over half a perfect crystal's. Glassy ones have 0.15 to 0.4 of it, and some lie between.", "The hybrid's gaps of these glasses can miss those of real films by about 2 eV either way. Silica's is 9.9 eV against a measured 8.9 (Afanas'ev and Stesmans, 2000)."], "quench_ps": 14.7, "partly_crystallised": false, "density_g_cm3": 5.731, "optical_permittivity_zz": 3.715, "gap_ev": {"r2scan": 3.173, "hse06": 4.149, "dielectric_dependent_pbe0": 5.065, "dielectric_dependent_pbe0_with_vibrations": 5.089}, "cations": {"Ga": {"anions_around": 4.433, "median_bond_angstrom": 1.896}, "Ta": {"anions_around": 5.846, "median_bond_angstrom": 2.012}}, "largest_force_left_ev_angstrom": 0.059, "structure_from_learned_potential": {"lattice_angstrom": [[11.793, 0.0, 0.0], [0.0, 11.793, 0.0], [0.0, 0.0, 11.793]], "sites_fractional": [["O", 0.9274, 0.411, 0.1817], ["O", 0.9354, 0.1766, 0.544], ["O", 0.6484, 0.2948, 0.2229], ["O", 0.1308, 0.0032, 0.5368], ["Ga", 0.8288, 0.0498, 0.5063], ["O", 0.226, 0.4608, 0.036], ["O", 0.8541, 0.0486, 0.8732], ["Ga", 0.0324, 0.477, 0.2964], ["Ta", 0.5326, 0.3843, 0.1488], ["Ga", 0.0875, 0.097, 0.0095], ["O", 0.0072, 0.0317, 0.1257], ["Ga", 0.1071, 0.1612, 0.5653], ["Ga", 0.6689, 0.2941, 0.413], ["O", 0.4549, 0.8044, 0.6974], ["Ga", 0.3338, 0.3695, 0.7808], ["O", 0.5438, 0.3614, 0.467], ["Ga", 0.4409, 0.4722, 0.4155], ["Ta", 0.6613, 0.7739, 0.1898], ["Ga", 0.8154, 0.2956, 0.2136], ["Ga", 0.7246, 0.7854, 0.4935], ["O", 0.2942, 0.2367, 0.2463], ["O", 0.6107, 0.7323, 0.5906], ["O", 0.9459, 0.6096, 0.3091], ["O", 0.0178, 0.4301, 0.9174], ["Ga", 0.1096, 0.3128, 0.8398], ["Ga", 0.7899, 0.1283, 0.9931], ["O", 0.4513, 0.1082, 0.088], ["N", 0.9048, 0.976, 0.3887], ["O", 0.3071, 0.8172, 0.5133], ["O", 0.3234, 0.37, 0.4501], ["O", 0.3806, 0.4986, 0.855], ["Ga", 0.9263, 0.7339, 0.6656], ["O", 0.1241, 0.1769, 0.4015], ["Ta", 0.8933, 0.9976, 0.2266], ["Ta", 0.5742, 0.0277, 0.4357], ["N", 0.6015, 0.4646, 0.0267], ["Ta", 0.6087, 0.7718, 0.7597], ["Ga", 0.3794, 0.8905, 0.8111], ["N", 0.1578, 0.6493, 0.8717], ["O", 0.9746, 0.7701, 0.9101], ["O", 0.7011, 0.1464, 0.4577], ["O", 0.5924, 0.9015, 0.1059], ["O", 0.479, 0.1258, 0.5069], ["O", 0.1076, 0.9702, 0.9206], ["O", 0.4335, 0.3167, 0.6849], ["Ga", 0.2402, 0.0626, 0.4377], ["Ta", 0.2251, 0.6656, 0.4535], ["O", 0.6102, 0.7011, 0.0438], ["O", 0.1063, 0.7791, 0.472], ["O", 0.6477, 0.9571, 0.7485], ["N", 0.8719, 0.7484, 0.5205], ["O", 0.8291, 0.2685, 0.0485], ["Ta", 0.9249, 0.1575, 0.7477], ["Ga", 0.57, 0.0087, 0.8726], ["O", 0.8119, 0.85, 0.1704], ["O", 0.8274, 0.5749, 0.936], ["Ta", 0.9252, 0.7044, 0.1913], ["O", 0.6357, 0.1094, 0.9685], ["O", 0.8225, 0.2618, 0.7576], ["O", 0.4193, 0.0515, 0.8425], ["O", 0.2705, 0.1684, 0.5556], ["Ga", 0.2729, 0.578, 0.949], ["Ga", 0.9425, 0.2533, 0.4054], ["O", 0.5709, 0.0554, 0.2829], ["Ga", 0.9672, 0.8316, 0.4243], ["O", 0.1688, 0.4012, 0.2358], ["O", 0.763, 0.0639, 0.1386], ["O", 0.2087, 0.6161, 0.6049], ["N", 0.3134, 0.0, 0.3194], ["O", 0.6966, 0.9446, 0.5106], ["O", 0.7826, 0.7834, 0.7561], ["O", 0.0731, 0.2243, 0.7031], ["O", 0.3655, 0.8955, 0.14], ["O", 0.2433, 0.8935, 0.7407], ["Ga", 0.3578, 0.1404, 0.9537], ["Ga", 0.5981, 0.0564, 0.1261], ["Ga", 0.4546, 0.761, 0.5425], ["Ta", 0.4508, 0.7984, 0.0382], ["N", 0.0499, 0.8245, 0.7087], ["O", 0.4945, 0.753, 0.2168], ["Ga", 0.7113, 0.578, 0.0318], ["Ta", 0.2346, 0.3233, 0.1109], ["O", 0.6819, 0.765, 0.3448], ["Ga", 0.5075, 0.5485, 0.9273], ["O", 0.0427, 0.3711, 0.4119], ["Ga", 0.1382, 0.5704, 0.7292], ["O", 0.2703, 0.2653, 0.8909], ["O", 0.3113, 0.8267, 0.9403], ["O", 0.4061, 0.3253, 0.0757], ["Ga", 0.8006, 0.9383, 0.7706], ["Ta", 0.3781, 0.8479, 0.2994], ["O", 0.7693, 0.6396, 0.1656], ["Ga", 0.199, 0.3142, 0.3686], ["O", 0.0135, 0.1918, 0.8953], ["N", 0.5292, 0.8515, 0.8957], ["O", 0.2414, 0.1219, 0.0592], ["O", 0.1505, 0.5597, 0.3734], ["O", 0.4807, 0.4781, 0.2621], ["O", 0.8952, 0.1713, 0.2757], ["O", 0.0889, 0.2604, 0.0748], ["Ga", 0.4008, 0.2603, 0.5477], ["O", 0.9763, 0.5962, 0.7413], ["O", 0.4956, 0.8753, 0.4256], ["O", 0.4026, 0.6184, 0.4661], ["Ga", 0.9641, 0.3511, 0.04], ["O", 0.4035, 0.6396, 0.016], ["Ga", 0.3323, 0.0896, 0.1926], ["Ga", 0.1673, 0.8655, 0.6015], ["O", 0.0102, 0.6304, 0.0807], ["O", 0.5914, 0.6305, 0.8233], ["O", 0.1847, 0.4205, 0.7513], ["Ta", 0.9796, 0.6113, 0.9133], ["O", 0.9983, 0.8306, 0.2591], ["O", 0.2704, 0.7387, 0.3029], ["O", 0.8714, 0.0204, 0.6607], ["O", 0.808, 0.3462, 0.3743], ["Ta", 0.1272, 0.8297, 0.8526]]}, "structure_after_r2scan": {"lattice_angstrom": [[11.998, 0.065, -0.0], [0.065, 11.365, -0.181], [-0.0, -0.181, 11.933]], "sites_fractional": [["O", 0.9375, 0.4101, 0.1744], ["O", 0.9369, 0.1849, 0.5365], ["O", 0.6604, 0.2978, 0.2246], ["O", 0.1287, 0.0038, 0.537], ["Ga", 0.8293, 0.0579, 0.5062], ["O", 0.2282, 0.4655, 0.0369], ["O", 0.8441, 0.0501, 0.871], ["Ga", 0.0353, 0.4801, 0.2911], ["Ta", 0.5258, 0.3377, 0.1379], ["Ga", 0.0981, 0.095, 0.0228], ["O", 0.0167, 0.0254, 0.1314], ["Ga", 0.1012, 0.1657, 0.5621], ["Ga", 0.6724, 0.3046, 0.4001], ["O", 0.451, 0.796, 0.7047], ["Ga", 0.3224, 0.3787, 0.7662], ["O", 0.5557, 0.3835, 0.4562], ["Ga", 0.4407, 0.4679, 0.3998], ["Ta", 0.6626, 0.7666, 0.1917], ["Ga", 0.8223, 0.3035, 0.2117], ["Ga", 0.7202, 0.7743, 0.4943], ["O", 0.3012, 0.2455, 0.2399], ["O", 0.6063, 0.7258, 0.5922], ["O", 0.942, 0.6106, 0.3098], ["O", 0.0213, 0.4342, 0.9183], ["Ga", 0.1054, 0.3165, 0.83], ["Ga", 0.7841, 0.127, 0.9953], ["O", 0.4963, 0.1557, 0.1575], ["N", 0.8992, 0.9744, 0.39], ["O", 0.303, 0.8222, 0.5263], ["O", 0.3245, 0.3697, 0.4456], ["O", 0.3733, 0.5013, 0.8539], ["Ga", 0.9193, 0.7303, 0.6638], ["O", 0.1332, 0.176, 0.401], ["Ta", 0.9009, 0.9973, 0.2299], ["Ta", 0.5826, 0.0258, 0.4452], ["N", 0.5927, 0.4377, 0.0251], ["Ta", 0.6058, 0.7608, 0.7614], ["Ga", 0.3745, 0.8857, 0.8193], ["N", 0.1541, 0.6544, 0.871], ["O", 0.9663, 0.775, 0.9063], ["O", 0.7018, 0.1539, 0.4576], ["O", 0.6042, 0.8962, 0.0981], ["O", 0.4802, 0.1377, 0.493], ["O", 0.1072, 0.9801, 0.9181], ["O", 0.4302, 0.3276, 0.678], ["Ga", 0.2423, 0.0594, 0.4434], ["Ta", 0.2259, 0.671, 0.4505], ["O", 0.608, 0.6854, 0.0502], ["O", 0.1039, 0.7828, 0.4702], ["O", 0.637, 0.958, 0.7508], ["N", 0.8682, 0.7447, 0.5204], ["O", 0.8277, 0.2716, 0.0483], ["Ta", 0.9182, 0.164, 0.757], ["Ga", 0.5683, 0.0069, 0.8819], ["O", 0.8106, 0.8449, 0.1776], ["O", 0.8219, 0.5681, 0.9403], ["Ta", 0.9203, 0.7014, 0.1901], ["O", 0.6313, 0.1098, 0.9815], ["O", 0.823, 0.2784, 0.7601], ["O", 0.4202, 0.0538, 0.8553], ["O", 0.2662, 0.1686, 0.5661], ["Ga", 0.2708, 0.5868, 0.9502], ["Ga", 0.94, 0.2652, 0.4053], ["O", 0.6036, 0.0062, 0.2946], ["Ga", 0.9638, 0.8274, 0.4257], ["O", 0.1679, 0.4026, 0.2335], ["O", 0.7734, 0.0624, 0.1387], ["O", 0.2027, 0.6177, 0.5981], ["N", 0.3282, 0.0121, 0.3262], ["O", 0.6979, 0.9427, 0.5221], ["O", 0.7768, 0.7797, 0.7525], ["O", 0.0646, 0.2184, 0.7051], ["O", 0.3925, 0.9221, 0.147], ["O", 0.2387, 0.8863, 0.7503], ["Ga", 0.349, 0.168, 0.9371], ["Ga", 0.6155, 0.0517, 0.1441], ["Ga", 0.449, 0.7577, 0.5496], ["Ta", 0.4578, 0.7998, 0.0415], ["N", 0.0436, 0.8243, 0.7041], ["O", 0.4968, 0.7547, 0.2151], ["Ga", 0.7046, 0.5528, 0.0348], ["Ta", 0.2369, 0.3245, 0.1089], ["O", 0.6804, 0.7505, 0.3458], ["Ga", 0.5028, 0.5342, 0.9314], ["O", 0.0465, 0.3777, 0.4082], ["Ga", 0.1328, 0.5803, 0.7237], ["O", 0.2533, 0.2657, 0.8632], ["O", 0.3219, 0.8324, 0.9553], ["O", 0.3972, 0.2999, 0.0345], ["Ga", 0.7875, 0.9423, 0.7607], ["Ta", 0.3918, 0.8558, 0.3058], ["O", 0.7688, 0.6276, 0.1631], ["Ga", 0.2008, 0.3159, 0.3632], ["O", 0.0028, 0.2038, 0.9017], ["N", 0.532, 0.8449, 0.8981], ["O", 0.2607, 0.1227, 0.057], ["O", 0.1516, 0.57, 0.3614], ["O", 0.4594, 0.4373, 0.2418], ["O", 0.9017, 0.1742, 0.275], ["O", 0.0957, 0.2553, 0.0753], ["Ga", 0.3908, 0.2606, 0.5471], ["O", 0.9718, 0.5931, 0.742], ["O", 0.4934, 0.8724, 0.4401], ["O", 0.3999, 0.619, 0.4574], ["Ga", 0.9669, 0.3394, 0.0299], ["O", 0.4037, 0.6371, 0.0203], ["Ga", 0.3527, 0.0931, 0.194], ["Ga", 0.1654, 0.8668, 0.6069], ["O", 0.005, 0.6334, 0.0744], ["O", 0.587, 0.6177, 0.8258], ["O", 0.1755, 0.4249, 0.7374], ["Ta", 0.9683, 0.6081, 0.9117], ["O", 0.997, 0.8318, 0.2569], ["O", 0.2781, 0.7536, 0.3079], ["O", 0.8625, 0.0297, 0.6601], ["O", 0.8124, 0.3575, 0.371], ["Ta", 0.1124, 0.8306, 0.849]]}, "run_times": ["r²SCAN and HSE06 on the channel's crystal in our DFT code (8 atoms): 40 s on 16 vCPUs (AMD EPYC).", "melt, quench and vibrations of the glass with PET-MAD, 6 runs (117 atoms): 1,691 to 1,988 s each on 4 vCPUs (AMD EPYC, Intel Xeon).", "r²SCAN relaxation of the glass in our DFT code, 6 runs (117 atoms): 135 to 713 s each on 16 vCPUs (AMD EPYC, Intel Xeon).", "levels of the glass in our DFT code, once with HSE06 and twice with dielectric-dependent PBE0, 6 runs (117 atoms): 462 to 620 s each on 16 vCPUs (AMD EPYC, Intel Xeon).", "melt and quench of the insulator on the channel with PET-MAD, 10 runs (239 atoms): 465 to 1,227 s each on 16 vCPUs (AMD EPYC, Intel Xeon).", "r²SCAN relaxation of the stack in our DFT code, 10 runs (239 atoms): 281 to 598 s each on 16 vCPUs (AMD EPYC, Intel Xeon)."]}